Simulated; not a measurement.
{"formula": "LiGdPdSn", "space_group": "F-43m", "property": "relaxed structure and formation energy", "method": {"name": "r²SCAN", "program": "dft", "known_error": "On alloys and other crystals with few anions or none in our tests, it missed measured formation enthalpies by 0.05 eV per atom and volumes by 1.5% on average. Its competing phases and elements may have used any of our builds. Put on one zero, their energies agreed within 0.13 meV per atom in nine of ten, but about one magnetic run in fifty ended in another state."}, "notes": ["A learned potential took the relaxation's first steps, and DFT finished it. No distortion of lower symmetry was looked for, except any that an order of spins or orbitals brings, so the crystal may be unstable against one.", "The values with spin–orbit coupling rest on a further run, with no atom moved and the spins started along c. All the others leave it out.", "The hull is built from a list of measured and predicted phases of these elements, in the same method. Most of those were relaxed by a learned potential and then loosely by DFT, which in a few left the potential's cell as it was.", "In our tests the cohesive energies of 22 transition metals missed by 0.4 eV per atom on average, and a compound carries its elements' errors in proportion.", "Our list of phases has no other structure of this formula, so none was compared.", "Its gap is called direct or indirect in the zone of the magnetic cell, which is twice as large as the crystal's primitive cell and folds its bands.", "In an intermetallic compound, boride, carbide or silicide of a transition metal, the gap in r²SCAN can be too wide as well as too narrow.", "r²SCAN can choose the wrong magnetic order, or give one to a crystal that really has none."], "structure": {"cell": {"a": 6.755}, "sites": [["Li", "4a", 0, 0, 0], ["Gd", "4c", 0.25, 0.25, 0.25], ["Pd", "4b", 0.5, 0.5, 0.5], ["Sn", "4d", 0.75, 0.75, 0.75]], "relaxed_in": "r²SCAN", "before_relaxation": {"source": "a calculated one from the Open Quantum Materials Database", "space_group": "F-43m", "cell": {"a": 6.768}, "sites": [["Li", "4a", 0, 0, 0], ["Gd", "4c", 0.25, 0.25, 0.25], ["Pd", "4b", 0.5, 0.5, 0.5], ["Sn", "4d", 0.75, 0.75, 0.75]]}}, "values": {"formation_energy_eV_per_atom": -0.815, "energy_above_hull_meV_per_atom": 0, "cohesive_energy_eV_per_atom": 4.05, "band_gap_eV": 0.36, "gap_is_direct": false, "least_direct_gap_eV": 0.88, "density_g_per_cm3": 8.39, "volume_Å3_per_atom": 19.26, "magnetic_order": "antiferromagnetic", "kind_of_order_is_decided_in_this_method": true, "net_moment_μB_per_formula_unit": 0.0, "formation_energy_with_spin_orbit_eV_per_atom": -0.815, "band_gap_with_spin_orbit_eV": 0.36, "dimensions_of_bonding": 3, "is_polar": false, "nearest_neighbours_Å": {"Gd–Pd": 2.92, "Li–Gd": 2.92, "Li–Sn": 2.92}, "neighbours": {"Li": "4 Gd at 2.92 Å, 4 Sn at 2.92 Å and 6 Pd at 3.38 Å", "Gd": "4 Pd at 2.92 Å, 4 Li at 2.92 Å and 6 Sn at 3.38 Å", "Pd": "4 Gd at 2.92 Å, 4 Sn at 2.92 Å and 6 Li at 3.38 Å", "Sn": "4 Li at 2.92 Å, 4 Pd at 2.92 Å and 6 Gd at 3.38 Å"}, "lowest_mixture_of_other_formulas": [{"formula": "GdPdSn", "space_group": "Pnma", "share_of_atoms": 0.397, "formation_energy_eV_per_atom": -0.939, "structure_is_from": "the Materials Project"}, {"formula": "Li17Sn4", "space_group": "F-43m", "share_of_atoms": 0.309, "formation_energy_eV_per_atom": -0.391, "structure_is_from": "the Materials Project"}, {"formula": "Gd2Pd2Sn", "space_group": "P4/mbm", "share_of_atoms": 0.294, "formation_energy_eV_per_atom": -0.915, "structure_is_by_analogy": true}], "energy_above_that_mixture_meV_per_atom": -52}, "notes_on_the_results": {"notes": ["The formation energy is relative to bcc Li, ferromagnetic hcp Gd, fcc Pd (ferromagnetic in r²SCAN, unlike the real metal; the moments lower that metal by about 10 meV per Pd atom) and grey Sn.", "The relaxed crystal is itself among the listed phases, one from Alexandria."]}, "run_times": {"relaxation_and_ground_state": ["The learned potential PET-OMat, first guess at the structure, which DFT may not use (4 atoms): 10 s on 4 vCPUs (AMD EPYC).", "r²SCAN single point, 6 runs (spin-polarised): from 10 s (4 atoms, 5×5×5 k-mesh) to 64 s (16 atoms, 128 k-points, light settings) on 4 vCPUs (Intel Xeon), summing to 2.8 min.", "r²SCAN single point (8 atoms, 1,372 k-points, spin-polarised): 35 s on 16 vCPUs (Intel Xeon).", "r²SCAN relaxation (4 atoms, 6×6×6 k-mesh, spin-polarised, 4 steps): 14 s on 4 vCPUs (Intel Xeon).", "r²SCAN relaxation (4 atoms, 14×14×14 k-mesh, spin-polarised, 4 steps): 7 s on 16 vCPUs (AMD EPYC).", "r²SCAN single point with band energies, 4 runs (8 atoms, 1,372 k-points, spin-polarised): from 35 s (bands at 100 k-points) to 81 s (bands at 71 k-points) on 16 vCPUs (Intel Xeon), summing to 3.2 min.", "r²SCAN single point with band energies (8 atoms, 108 k-points, bands at 11 k-points, spin-polarised): 23 s on 4 vCPUs (Intel Xeon).", "r²SCAN+SOC single point with band energies (8 atoms, 108 k-points, bands at 11 k-points): 3.0 min on 4 vCPUs (Intel Xeon).", "Together these used 89 vCPU-minutes."]}}